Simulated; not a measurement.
{"formula": "Cu2Au2Ga", "space_group": "C2/c", "property": "electric field gradients and quadrupole couplings", "method": {"name": "r²SCAN", "program": "dft", "known_error": "These runs use's own PAW data, which differ from the ground state's."}, "notes": ["The gradients are for atoms at rest. Vzz is the tensor's principal value of largest size. A coupling is the size of eQVzz/h, for the isotope's tabulated quadrupole moment Q (Stone, IAEA, INDC(NDS)-0833, 2021).", "Spin–orbit coupling is left out, which can move the gradients at and beside Au. In our tests it moved some heavy elements' by next to nothing, and Bi's in Bi₂Se₃ by over half."], "caution": "Some of these results are doubtful; see the notes after them.", "values": {"sites": {"Cu": {"Vzz_1e21_V_per_m2": 1.38, "asymmetry": 0.52, "isotope": "63Cu", "quadrupole_coupling_size_MHz": 7.34, "highest_NQR_line_MHz": 3.83}, "Au": {"Vzz_1e21_V_per_m2": -11.9, "asymmetry": 0.55, "Vzz_axis": "at 72° to its shortest bond (to Ga)", "isotope": "197Au", "quadrupole_coupling_size_MHz": 157, "highest_NQR_line_MHz": 82.5}, "Ga": {"Vzz_1e21_V_per_m2": -3.09, "asymmetry": 0.26, "isotope": "69Ga", "quadrupole_coupling_size_MHz": 12.8, "highest_NQR_line_MHz": 6.46}}}, "structure": {"cell": {"a": 9.319, "b": 4.921, "c": 6.9, "beta": 112.37}, "sites": [["Cu", "8f", 0.1024, 0.1426, 0.4538], ["Au", "8f", 0.1808, 0.3657, 0.1496], ["Ga", "4e", 0, 0.7065, 0.25]], "relaxed_in": "r²SCAN", "starting_structure": "a calculated one from the Alexandria database"}, "ground_state": {"method": "r²SCAN", "program": "dft", "energy_above_hull_meV_per_atom": 21, "magnetic_order": "none"}, "notes_on_the_results": {"notes": ["By Löwdin's projections in the DFT code, Au's d orbitals hold 9.68 electrons, and dxy + dx²−y² − (dxz + dyz)/2 − dz² is −0.03, with z along the axis of Vzz. These counts move charge from anions to cations, so they compare only between sites with like neighbours, and to about 0.03 electron. A positive imbalance makes Vzz more positive, but uneven p orbitals, which aren't counted, often outweigh it.", "The gradient at Au is less sure than the known error says. Those of linear gold(I) were 11 to 38% too small, and those of square-planar gold(III) up to 1.9 mm/s off, most of all where the measured one is near zero.", "At Cu and Ga, a coarser mesh of k-points may change the gradient by up to a quarter, or by 0.04 × 10²¹ V/m² where it is small."]}, "run_times": {"this_property": ["r²SCAN single point with electric field gradients (10 atoms, 2,800 k-points): 2.6 min on 16 vCPUs (Intel Xeon).", "r²SCAN single point with electric field gradients on a coarser k-mesh as a check (10 atoms, 1,440 k-points): 1.7 min on 16 vCPUs (Intel Xeon).", "r²SCAN single point (10 atoms, 600 k-points): 22 s on 16 vCPUs (Intel Xeon).", "Together these used 75 vCPU-minutes."]}}